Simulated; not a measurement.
{"formula": "C24H16Br4Cu2FeN8", "space_group": "P-1", "property": "relaxed structure and formation energy", "method": {"name": "r²SCAN+rVV10", "program": "dft", "known_error": "On molecular and organic crystals with hydrogen in our tests, none with a Hubbard U, it put 14 formation energies 0.1 eV per atom below their measured enthalpies, and made volumes 5% too small, on average. Its competing phases and elements may have used one too. Put on one zero, their energies agreed within 0.13 meV per atom in nine of ten, but about one magnetic run in fifty ended in another state."}, "notes": ["The hull is built from a list of measured and predicted phases of these elements, in the same method. Most of those were relaxed by a learned potential and then loosely by DFT, which in a few left the potential's cell as it was.", "In our tests the cohesive energies of 22 transition metals missed by 0.4 eV per atom on average, and a compound carries its elements' errors in proportion.", "The formation energy leaves out zero-point energy, which matters with so much hydrogen.", "An organic compound can lie far above the hull and still keep, since its bonds change only over high barriers.", "The groups are judged by their atoms' distances, and leave out bonds to metals.", "A label such as C1 counts that element's sites, in the structure's order.", "Our list of phases has no other structure of this formula, so none was compared.", "r²SCAN binds monovalent Cu in halides too weakly against divalent Cu and the metal, by 0.3 to 0.5 eV for each Cu atom in our tests against measurement. So it makes the real CuCl, CuBr and CuI unstable, and halides with less Cu too stable.", "r²SCAN+rVV10 puts Cu's and Ag's filled d levels too high, so such a compound's gap is typically 0.6 to 1.1 eV too narrow, and can close."], "caution": "Some of these results are doubtful; see the notes after them.", "structure": {"cell": {"a": 7.65, "b": 8.305, "c": 10.06, "alpha": 88.36, "beta": 90.59, "gamma": 89.23}, "sites": [["Cu", "2i", 0.506, 0.7118, 0.8185], ["Fe", "1a", 0, 0, 0], ["C", "2i", 0.0097, 0.4497, 0.7908], ["C", "2i", 0.0129, 0.674, 0.1161], ["C", "2i", 0.0558, 0.1331, 0.7315], ["C", "2i", 0.0624, 0.4133, 0.6636], ["C", "2i", 0.0834, 0.2523, 0.6348], ["C", "2i", 0.2979, 0.8102, 0.8727], ["C", "2i", 0.2814, 0.1857, 0.1477], ["C", "2i", 0.4133, 0.7259, 0.3775], ["C", "2i", 0.42, 0.5659, 0.3428], ["C", "2i", 0.458, 0.3634, 0.8585], ["C", "2i", 0.4674, 0.8462, 0.2897], ["C", "2i", 0.4683, 0.2009, 0.8319], ["N", "2i", 0.0118, 0.1699, 0.8561], ["N", "2i", 0.1835, 0.8831, 0.9193], ["N", "2i", 0.1674, 0.1152, 0.0991], ["N", "2i", 0.4854, 0.5212, 0.2261], ["H", "2i", 0.0131, 0.426, 0.183], ["H", "2i", 0.052, 0.6507, 0.0156], ["H", "2i", 0.0722, 0.0068, 0.7112], ["H", "2i", 0.0874, 0.508, 0.5904], ["H", "2i", 0.3727, 0.4711, 0.4087], ["H", "2i", 0.4012, 0.4039, 0.9504], ["H", "2i", 0.4235, 0.1125, 0.9045], ["H", "2i", 0.4607, 0.9721, 0.3146], ["Br", "2i", 0.1559, 0.1959, 0.4623], ["Br", "2i", 0.3349, 0.7746, 0.5504]], "relaxed_in": "r²SCAN+rVV10", "before_relaxation": {"source": "a measured one from the Crystallography Open Database", "space_group": "P-1", "cell": {"a": 8.265, "b": 8.471, "c": 10.268, "alpha": 90.87, "beta": 92.67, "gamma": 90.24}, "sites": [["Cu", "2i", 0.4917, 0.7093, 0.8227], ["Fe", "1a", 0, 0, 0], ["C", "2i", 0.0048, 0.4585, 0.7833], ["C", "2i", 0.023, 0.6632, 0.1317], ["C", "2i", 0.0571, 0.1495, 0.7262], ["C", "2i", 0.0573, 0.4217, 0.6637], ["C", "2i", 0.0876, 0.2673, 0.6333], ["C", "2i", 0.2927, 0.8013, 0.8712], ["C", "2i", 0.2998, 0.1907, 0.1475], ["C", "2i", 0.413, 0.7258, 0.3756], ["C", "2i", 0.4279, 0.5711, 0.3334], ["C", "2i", 0.4527, 0.3588, 0.8505], ["C", "2i", 0.464, 0.8418, 0.2912], ["C", "2i", 0.471, 0.2007, 0.8201], ["N", "2i", 0.007, 0.1834, 0.8433], ["N", "2i", 0.184, 0.8666, 0.9055], ["N", "2i", 0.1854, 0.1312, 0.1117], ["N", "2i", 0.4987, 0.5262, 0.2263], ["H", "2i", 0.0121, 0.437, 0.1921], ["H", "2i", 0.0654, 0.6372, 0.0519], ["H", "2i", 0.0731, 0.0442, 0.7034], ["H", "2i", 0.0726, 0.5003, 0.6031], ["H", "2i", 0.3849, 0.4927, 0.3842], ["H", "2i", 0.4047, 0.3863, 0.9277], ["H", "2i", 0.4373, 0.1241, 0.8772], ["H", "2i", 0.4524, 0.9481, 0.3126], ["Br", "2i", 0.1598, 0.2095, 0.4668], ["Br", "2i", 0.3285, 0.7754, 0.5359]]}}, "values": {"formation_energy_eV_per_atom": 0.068, "energy_above_hull_meV_per_atom": 339, "cohesive_energy_eV_per_atom": 5.02, "band_gap_eV": 1.85, "gap_is_direct": false, "least_direct_gap_eV": 1.86, "density_g_per_cm3": 2.39, "volume_Å3_per_atom": 11.62, "magnetic_order": "none", "covalent_groups_of_non_metals_per_formula_unit": {"C5H4BrN": 4, "CN": 4}, "dimensions_of_bonding": 1, "is_polar": false, "nearest_neighbours_Å": {"C–H": 1.08, "C–N": 1.17, "C–C": 1.38, "Cu–C": 1.87, "C–Br": 1.9, "Fe–N": 1.9}, "neighbours": {"Cu": "2 C at 1.87 and 1.88 Å and 1 N at 2.00 Å [CuC₂N trigonal plane]", "Fe": "6 N (4 at 1.90 and 2 at 2.00 Å) [FeN₆ octahedron]", "C1, C4, C11 and C12": "1 H at 1.08 Å and 2 C at 1.38 to 1.39 Å (C–C–C 117 to 119°)", "C2, C3, C9 and C10": "1 H at 1.08 to 1.09 Å, 1 N at 1.34 to 1.35 Å and 1 C at 1.38 to 1.39 Å (N–C–C 121 to 123°)", "C5 and C8": "2 C at 1.38 to 1.39 Å (121° apart) and 1 Br at 1.90 Å", "C6 and C7": "1 N at 1.17 Å and 1 Cu at 1.87 to 1.88 Å (N–C–Cu 164 to 170°)", "N1": "2 C at 1.34 and 1.35 Å (118° apart) and 1 Fe at 2.00 Å", "N2 and N3": "1 C at 1.17 Å and 1 Fe at 1.90 Å (C–N–Fe 173 to 178°)", "N4": "2 C at 1.34 Å (118° apart) and 1 Cu at 2.00 Å", "H1, H2, H3, H4, H5, H6, H7 and H8": "1 C at 1.08 to 1.09 Å", "Br1 and Br2": "1 C at 1.90 Å"}, "lowest_mixture_of_other_formulas": [{"formula": "NH4Br", "space_group": "P-43m", "share_of_atoms": 0.436, "formation_energy_eV_per_atom": -0.6, "structure_is_from": "the Materials Project"}, {"formula": "C", "share_of_atoms": 0.436}, {"formula": "N2", "space_group": "P4_2/mnm", "share_of_atoms": 0.054, "formation_energy_eV_per_atom": -0.047, "structure_is_from": "the Materials Project"}, {"formula": "FeN", "space_group": "F-43m", "share_of_atoms": 0.036, "formation_energy_eV_per_atom": -0.187, "structure_is_from": "the Materials Project"}, {"formula": "Cu", "share_of_atoms": 0.036}], "energy_above_that_mixture_meV_per_atom": 339}, "measured": ["The calculation began from the structure of COD 4301899 (Inorganic Chemistry, 2009, doi:10.1021/ic8010458)."], "notes_on_the_results": {"notes": ["DFT reaches this structure both by itself and after a learned potential has taken the relaxation's first steps. No distortion of lower symmetry was looked for, except any that an order of spins or orbitals brings, so the crystal may be unstable against one.", "Its volume ends 11% smaller and its cell's a ends 7% shorter than in the measured structure from which it began. The calculation leaves out thermal and zero-point expansion.", "An atom of Fe has a shortest bond of 1.90 Å, against 2.16 in the starting structure. So it may have ended in a lower spin state than the real crystal's, and then the structure, moments and gap aren't the real one's.", "The strongest bonds, judged by their lengths, form chains, and the shortest contact between those is H–H at 2.17 Å. Between atoms other than H it is Cu–Br at 3.02 Å.", "The formation energy is relative to fcc Cu, ferromagnetic bcc Fe, graphite, N₂ molecules, H₂ molecules and solid Br₂.", "No moments survive from a start with parallel spins.", "The band gap is indirect, from the zone-boundary point k = (0.5, 0.5, 0.5) to the zone-boundary point k = (0, 0, 0.5). The least direct gap lies at the zone-boundary point k = (0, 0, 0.5). Here k is in the reciprocal axes of the conventional cell."]}, "run_times": {"relaxation_and_ground_state": ["The learned potential PET-OMat, first guess at the structure, which DFT may not use (55 atoms): 51 s on 4 vCPUs (AMD EPYC).", "r²SCAN+rVV10 single point, 31 runs: from 15 s (55 atoms, 24 k-points, light settings) to 2.6 min (55 atoms, 54 k-points, spin-polarised, light settings) on 16 vCPUs (AMD EPYC), summing to 33 min.", "r²SCAN+rVV10 relaxation, 20 runs: from 18 s (55 atoms, 36 k-points, 2 steps) to 6.0 min (110 atoms, 3×3×3 k-mesh, spin-polarised, 12 steps) on 16 vCPUs (AMD EPYC), summing to 38 min.", "r²SCAN+rVV10 single point with band energies, 2 runs (55 atoms, 16 k-points): 25 s (bands at 45 k-points) and 30 s (bands at 64 k-points) on 16 vCPUs (AMD EPYC).", "Together these used 19 vCPU-hours."]}}